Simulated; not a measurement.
{"subject": "Segregation of S in place of Mo to the coincidence interface of tetragonal MoSi2(110) with N-terminated TiN(111)", "series": ["Guests in place of Mo at the coincidence interface of tetragonal MoSi2(110) with N-terminated TiN(111), in which the guest changes", "S in place of Mo at the interfaces of MoSi2 (C11b), in which the other material or the faces that meet changes"], "method": "Plane-wave PAW r²SCAN, at a cutoff of 510 eV, with no spin–orbit coupling, zero-point energy or entropy. The periodic cell has 141 sites and one guest for every 0.71 nm² of the interface, 9.0 Å from its images. Its size is fixed, and its second interface, whose atoms are held, is 14.2 Å away across the MoSi2. The learned potential PET-MAD proposed forms at the interface from 35 starts. r²SCAN relaxed 4 of those forms, mostly the likeliest to be lowest. The perfect crystal, in a cell of 81 sites, was searched likewise. Throughout, the perfect crystal included, the guest replaces one Mo atom. It may prefer another sort of site, which isn't compared here. A guest beside a vacancy wasn't tried, and a large one may lie lower there. Nor was it tried on the sites of the TiN or inside that, where it may lie lower. Relaxations ran to 0.015 eV/Å, looser than the program's default, on 6 k-points with a Gaussian smearing of 0.25 eV. Each energy is a single point on 35 k-points, at a smearing of 0.15 eV, with a search for lower electronic states, extrapolated to no smearing. In those the program solves a few k-points and interpolates to the rest, which isn't its default, and the search's trials take a coarser mesh. The other cells' meshes are about as dense. The other methods are such single points on r²SCAN's lowest structures, scaled to their own volume of MoSi2: PBEsol (480 eV, lengths × 0.9978) and RPBE (480 eV, lengths × 1.0101). Neighbours are an element's atoms up to 1.25 times as far as its nearest. A segregation energy is a form's energy less that of the guest's lowest form in the perfect crystal, so a negative one means that the interface binds it. The perfect crystal's lowest form was also relaxed in r²SCAN in a cell of 432 sites. That changes its lowest energy by +0.00 eV in r²SCAN, +0.01 eV in PBEsol and +0.01 eV in RPBE, and the segregation energies count from there. Whether the guest would dissolve or precipitate isn't tested.", "known_errors": "In our tests on 6 cases at interfaces, twice the area moved the lowest segregation energy by 0.04 eV on average (8% of the mean size, and at most 0.11 eV), and the change in the work of separation by 0.07 eV on average (8% of the mean size, and at most 0.18 eV). Harder searches on other potentials found a form over 0.05 eV lower, in the bulk or at the interface, in none of 20 random cases, and on the faces in 4 of 20. None of those tests had a compound wire or SiO2. In MoSi2 and WSi2 a defect's energy can converge slowly with the cell's size. So a weak binding's sign may differ at a lower coverage. ", "lab_check": "Too few measurements could be compared to pass or fail our segregation energies at interfaces. Against the only one, a loosely measured enthalpy at Al's interface with Al₂O₃, r²SCAN bound the guest too weakly, by 57% of the measured size.", "clean_interface": {"method": "r²SCAN", "surface_cells_of_wire_and_partner": [4, 9], "angle_between_their_shortest_lattice_vectors_deg": 0.1, "wire_strain_percent": 0, "partner_principal_strains_percent": [0.9, 0.6], "wire_thickness_A": 14.2, "partner_thickness_A": 9.4, "wire_atoms_in_a_full_layer": 12, "wire_atoms_added_at_the_interface": 6, "wires_outer_layers": [{"atoms": 6, "spacing_from_the_partners_first_layer_A": 0.97}, {"atoms": 12, "spacing_from_the_partners_first_layer_A": 3.25}], "pairs_across_the_interface": {"Mo-N": {"shortest_A": 2.11, "within_2.7_A": {"pairs_per_nm2": 8.5, "mean_A": 2.15}}, "Mo-Ti": {"shortest_A": 2.66, "within_3.77_A": {"pairs_per_nm2": 8.5, "mean_A": 2.81}}, "Si-N": {"shortest_A": 1.81, "within_2.18_A": {"pairs_per_nm2": 16.9, "mean_A": 1.86}}, "Si-Ti": {"shortest_A": 2.41, "within_3.25_A": {"pairs_per_nm2": 14.1, "mean_A": 2.8}}}, "work_of_separation_J_m2": 3.15, "parted_face": "The faces keep the interface's own arrangement or number of atoms, so they aren't both perfect.", "work_of_adhesion_against_a_perfect_face_J_m2": 2.27, "work_of_parting_one_layer_within_the_wire_J_m2": 4.23, "found_by": "learned potentials' searches over translations and the number of the wire's formula units, with the lowest forms relaxed in r²SCAN. The orientation and termination were chosen, and the interface was kept sharp."}, "in_the_perfect_crystal": [{"form": "in place of Mo", "r²SCAN": {"site_without_the_guest": {"neighbours": "10 Si at a mean 2.60 Å and 4 Mo at a mean 3.20 Å", "Voronoi_volume_A3": 13.3}, "guest_off_that_site_A": 0.84, "guest_to_neighbours_A": {"Si": [2.08, 2.38, 2.38, 2.38, 2.39]}, "guest_Voronoi_volume_A3": 13.6, "largest_move_of_the_host_A": 0.3, "guest_Bader_charge_e": -1.58}}], "at_the_interface": [{"form": "off its site, 0.5 Å from the plane, with one Mo site left empty 2.5 Å away", "such_places_per_nm2": 2.82, "r²SCAN": {"site_without_the_guest": {"neighbours": "3 N at a mean 2.15 Å, 4 Si at a mean 2.78 Å, 3 Ti at a mean 2.81 Å and 3 Mo at a mean 3.07 Å", "Voronoi_volume_A3": 13.2}, "guest_off_that_site_A": 2.5, "guest_to_neighbours_A": {"Si": [2.21, 2.22], "Mo": [2.53, 2.61, 2.85], "N": [2.6, 2.65, 3.14]}, "guest_Voronoi_volume_A3": 15.2, "largest_move_of_the_host_A": 0.48, "guest_Bader_charge_e": -1.23, "segregation_energy_eV": -5.22}}, {"form": "off its site, 0.7 Å from the plane, with one Mo site (the tightest) left empty 1.9 Å away", "such_places_per_nm2": 1.41, "r²SCAN": {"site_without_the_guest": {"neighbours": "9 Si at a mean 2.53 Å and 2 Mo at a mean 3.11 Å", "Voronoi_volume_A3": 12.8}, "guest_off_that_site_A": 1.95, "guest_to_neighbours_A": {"Si": [2.2, 2.24, 2.38], "N": [2.5, 2.91], "Mo": [2.57]}, "guest_Voronoi_volume_A3": 16.2, "largest_move_of_the_host_A": 1.02, "guest_Bader_charge_e": -1.31, "segregation_energy_eV": -3.0}}, {"form": "in place of Mo, 1.6 Å from the plane (the roomiest site)", "such_places_per_nm2": 1.41, "r²SCAN": {"site_without_the_guest": {"neighbours": "9 Si at a mean 2.62 Å, 4 Mo at a mean 3.24 Å and 3 N at a mean 3.66 Å", "Voronoi_volume_A3": 14.1}, "guest_off_that_site_A": 0.85, "guest_to_neighbours_A": {"Si": [2.1, 2.23, 2.31]}, "guest_Voronoi_volume_A3": 15.6, "largest_move_of_the_host_A": 0.36, "guest_Bader_charge_e": -1.58, "segregation_energy_eV": -2.29}}], "lowest_form": {"segregation_energy_eV": {"r²SCAN": -5.22, "PBEsol": -4.39, "RPBE": -4.55}, "agreement": "The methods agree on the sign. In r²SCAN, PBEsol and RPBE the interface binds the guest. They span 0.83 eV, or 16% of the largest."}, "cohesion": {"method": "The cell is parted between its two materials by 13 Å of vacuum, with a dipole correction, and relaxed. The change in the work of separation is the guest's energy on the faces less that in its lowest form at the interface (Rice and Wang's measure), so a positive one strengthens it and a negative one embrittles it. This is ideal brittle parting, with no plasticity, and it matters only as far as the guest gathers there. r²SCAN relaxed 5 of the potential's forms on the faces. The two materials stay joined at the cell's second interface.", "lab_check": "This sort missed its lab check, of the sign of a guest's effect on adhesion. With the guest in the lowest form that counted on either face, r²SCAN (in some cases r²SCAN+rVV10) had the right sign in 12 of 13 cases where it lowers a measured adhesion, and in 6 of 11 where it raises one (3 of 11 before we found values on oxides' faces unsound, and stopped counting them). With the guest kept on the wire's face those were 9 of 13 and 9 of 11. Most of the measurements are loose, and a bare face can be far more reactive than a real one.", "doubts": ["Some of these results are doubtful; see the notes after them."], "with_the_guest_on_the_face_of_the_wire": {"form": "1.3 Å beyond the outermost plane of the face of MoSi2, with one Mo site left empty 2.7 Å away", "r²SCAN": {"site_without_the_guest": {"neighbours": "4 Si at a mean 2.49 Å and 3 Mo at a mean 2.89 Å"}, "guest_off_that_site_A": 2.72, "guest_to_neighbours_A": {"Si": [2.19], "Mo": [2.34]}, "largest_move_of_the_host_A": 1.11, "guest_Bader_charge_e": -1.02, "change_in_work_function_eV": 0.3, "segregation_energy_eV": -8.81}, "change_in_work_of_separation_eV_per_guest": {"r²SCAN": -3.59, "PBEsol": -4.05, "RPBE": -3.76}, "at_this_coverage": {"r²SCAN": {"J_m2": -0.81, "percent_of_the_clean_work": -25.8}}, "agreement": "The methods agree on the sign. In r²SCAN, PBEsol and RPBE it lowers the work of this parting, which may not be the easiest. They span 0.46 eV, or 11% of the largest."}, "with_the_guest_on_the_face_of_the_other_material": "No form there counted, so there's no value, though that parting may be the easier one.", "notes_on_the_results": {"doubts": ["A form on the faces that relaxed about 0.3 eV lower isn't counted, since in it the guest or a host's atom moved to the other element's site.", "The host's moves on the faces count from a stored cell, which moves by up to 1.1 Å with no guest.", "In r²SCAN, PBEsol and RPBE, on the faces, the cell without the guest is magnetic, and the guest can change its moments.", "So its faces are metastable, and the value of a guest that disturbs them is unsure by up to about 0.3 eV."]}}, "structure": {"about": "The lowest form at the interface, relaxed in r²SCAN, in Å, from the guest outwards. The interface is normal to z.", "cell": [[9.035, 0.0, 0.0], [4.496, 7.837, 0.0], [1.022, 0.592, 23.645]], "atoms": "S 0.00 0.00 0.00; Si 1.33 0.66 -1.64; Si -1.16 -0.88 -1.68; Mo 2.40 -0.30 0.72; N -0.68 1.55 1.97; Mo -1.10 1.81 -1.51; N 1.09 -1.51 1.89; Mo 1.21 -2.13 -1.46; Si -1.90 2.26 0.90; Ti 1.04 0.54 2.88; N -2.11 -1.30 1.93; Si 1.10 -3.00 0.88; N 2.69 1.52 1.80; Ti -1.99 0.43 2.98; Ti -0.56 -2.06 2.96; Si -3.32 0.47 -1.47; Si 1.22 3.17 -1.44; Mo 0.09 -0.14 -3.74; Si -1.08 -3.44 -1.48; Si 3.58 -0.87 -1.39; Si -3.39 -2.11 0.88; N -3.47 1.57 1.68; N -0.46 -0.35 4.16; Mo -3.29 -2.13 -1.60; Mo 3.51 1.84 -1.53; Ti -0.37 3.22 2.97; Si -2.18 1.18 -3.73; Si 0.06 2.49 -3.74; Ti 2.66 -2.06 2.98; Si 2.34 -1.45 -3.71; Si 0.09 -2.75 -3.74; Si 2.37 1.18 -3.82; Si -2.21 -1.46 -3.83; Si 4.05 2.26 0.85; N -2.10 3.90 1.72; N 1.04 2.27 4.16; N 2.55 -0.35 4.18; Ti 2.48 3.19 2.94; Ti 4.05 0.44 2.94; N -2.00 2.27 4.27; Ti -3.50 -2.07 3.30; N 1.06 -2.98 4.25; N -4.87 -1.28 1.79; N -3.46 -3.64 1.92; N -3.48 -0.30 4.28; N -1.93 -2.98 4.26; Ti -0.49 1.38 5.39; Ti 1.03 -1.23 5.37; Mo -2.20 3.79 -3.76; Mo 2.32 3.77 -3.76; Mo -4.44 -0.14 -3.75; Ti -1.95 -1.22 5.48; N 4.22 3.91 1.67; Ti 2.55 1.41 5.36; Si 1.18 0.52 -6.04; Si -1.04 -0.76 -6.04; N 4.05 2.26 4.23; Mo -1.06 1.83 -6.00; Si 4.58 2.47 -3.75; Si -4.44 -2.75 -3.76; Mo 1.20 -2.08 -6.01; Ti -3.49 1.36 5.46; Si -5.54 -3.43 -1.53; Si 5.73 3.14 -1.55; N 1.03 0.51 6.63; Ti 1.04 4.01 5.47; Si -3.33 0.52 -6.01; Si 1.20 3.15 -6.02; N -1.95 0.52 6.66; Si 3.47 -0.77 -6.01; Si -1.06 -3.40 -6.02; N -0.44 -2.09 6.67; Ti -1.95 4.02 5.46; Ti 5.55 3.12 3.20; Mo 3.45 1.84 -6.02; Mo -3.32 -2.08 -6.02; N -5.01 -2.98 4.29; N -0.46 3.10 6.65; N 2.54 -2.09 6.65; Ti -4.97 -1.22 5.48; N 2.55 3.10 6.65; N 4.03 0.52 6.65; N -3.46 -2.09 6.71; Ti 4.03 4.01 5.47; Ti -0.45 -0.37 7.91; Ti 1.04 2.23 7.86; Ti 2.55 -0.37 7.86; Mo 0.06 -0.11 -8.28; Ti -2.00 2.26 7.88; Ti 1.05 -3.01 7.88; Si 0.04 2.48 -8.29; Si -2.18 1.20 -8.29; Si -2.20 -1.42 -8.26; Si 2.32 1.20 -8.28; Ti -3.46 -0.35 7.95; Si 2.30 -1.42 -8.28; Ti -1.93 -2.99 7.95; Si 0.08 -2.71 -8.29; Si 5.72 3.15 -6.01; Si -5.58 -3.40 -6.02; Ti 4.06 2.24 7.91; N -0.45 1.39 9.08; N 1.07 -1.24 9.08; N 5.55 3.12 6.68; N -1.87 -1.19 9.02; Mo -4.46 -0.12 -8.26; Mo -2.19 -4.02 -8.26; N 2.55 1.37 9.02; N -3.46 1.36 8.92; Si -4.43 -2.71 -8.26; Si 4.54 2.49 -8.28; N 1.04 3.86 8.93; N 3.96 -1.18 8.93; Ti -4.98 -2.99 7.96; N -1.94 4.00 8.92; N 4.05 4.00 8.92; Mo 1.08 0.52 10.56; Si -1.05 -0.73 -10.60; Si 1.14 0.53 -10.65; Mo -1.08 1.85 -10.55; Mo 1.17 -2.05 -10.55; Si -1.30 -0.86 10.74; Si -1.17 1.79 10.74; Si 1.06 -2.07 10.74; Si 1.19 3.15 -10.53; Si -3.34 0.55 -10.53; Si 3.43 -0.72 -10.53; Si -1.08 -3.36 -10.53; Mo 3.41 1.85 -10.48; Mo -3.31 -2.05 -10.48; Si 1.08 3.31 10.67; Si 3.50 -0.87 10.67; Si 3.26 1.78 10.71; Mo -6.71 -4.03 -8.26; Mo -3.46 0.58 10.96; Mo -1.12 -3.45 10.96; Si -3.49 -2.13 11.18; Si -5.62 -3.38 -10.44; Si 5.71 3.18 -10.48; Si 5.60 3.14 11.10; Mo -5.75 -3.44 10.96"}, "run_times": ["relaxations with the learned potential PET-MAD, which propose the guest's sites, 3 runs (81 to 141 atoms): 66 to 222 s each on 16 vCPUs (AMD EPYC, Intel Xeon).", "r²SCAN relaxation, 15 runs (81 to 141 atoms): 67 to 747 s each on 8 vCPUs (AMD EPYC, Intel Xeon).", "r²SCAN single point, with a search for lower electronic states, in the DFT code, 4 runs (81 atoms): 222 to 360 s each on 8 vCPUs (AMD EPYC).", "PBEsol stresses of the perfect crystal, for its lattice, in the DFT code (3 atoms): 20 s on 16 vCPUs (AMD EPYC).", "PBEsol single point, with a search for lower electronic states, in the DFT code, 4 runs (81 atoms): 78 to 196 s each on 8 vCPUs (AMD EPYC).", "RPBE stresses of the perfect crystal, for its lattice, in the DFT code (3 atoms): 19 s on 16 vCPUs (AMD EPYC).", "RPBE single point, with a search for lower electronic states, in the DFT code, 4 runs (81 atoms): 99 to 208 s each on 8 vCPUs (AMD EPYC).", "r²SCAN single point, with a search for lower electronic states, in the DFT code, 4 runs (141 atoms): 419 to 1,029 s each on 16 vCPUs (AMD EPYC).", "PBEsol single point, with a search for lower electronic states, in the DFT code (141 atoms): 284 s on 16 vCPUs (Intel Xeon).", "PBEsol single point, with a search for lower electronic states, in the DFT code, 2 runs (141 atoms): 29 to 33 s each on one H200.", "RPBE single point, with a search for lower electronic states, in the DFT code (141 atoms): 320 s on 16 vCPUs (AMD EPYC).", "RPBE single point, with a search for lower electronic states, in the DFT code, 2 runs (141 atoms): 32 to 33 s each on one H200.", "r²SCAN relaxation (141 atoms): 34 s on one H200.", "r²SCAN relaxation, 5 runs (141 to 432 atoms): 17 to 48 s each on one H100.", "r²SCAN single point, with a search for lower electronic states, in the DFT code (141 atoms): 35 s on one H200.", "r²SCAN relaxation, 4 runs (141 atoms): 969 to 5,898 s each on 16 vCPUs (AMD EPYC, Intel Xeon).", "r²SCAN single point, with a search for lower electronic states, in the DFT code, 3 runs (141 to 432 atoms): 69 to 95 s each on one H100.", "r²SCAN single point, with a search for lower electronic states, in the DFT code (141 atoms): 2,326 s on 32 vCPUs (Intel Xeon).", "PBEsol single point, with a search for lower electronic states, in the DFT code, 4 runs (141 to 432 atoms): 24 to 35 s each on one H100.", "RPBE single point, with a search for lower electronic states, in the DFT code, 4 runs (141 to 432 atoms): 24 to 34 s each on one H100.", "rev-vdW-DF2 stresses of the perfect crystal, for its lattice, in the DFT code (3 atoms): 36 s on 16 vCPUs (Intel Xeon).", "rev-vdW-DF2 single point, with a search for lower electronic states, in the DFT code, 2 runs (81 atoms): 110 to 112 s each on 8 vCPUs (AMD EPYC).", "rev-vdW-DF2 single point, with a search for lower electronic states, in the DFT code, 2 runs (432 atoms): 26 to 34 s each on one H100."]}